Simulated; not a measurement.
{"formula": "La4N2S3", "space_group": "C2/m", "property": "lattice thermal conductivity", "of": {"temperature_K": 300}, "method": {"name": "the phonons' Boltzmann equation with three-phonon, four-phonon and isotope scattering, and wave-like tunnelling between branches, on forces from r²SCAN+rVV10", "program": "The DFT code, phono3py 4.13 and FourPhonon 1.3, with our own scripts for the force constants", "known_error": "In our test of r²SCAN near 300 K on 44 crystals that are bonded in three dimensions, it lay typically 13% above single crystals' measured values and 50% above polycrystals', and one in ten was off by a factor of 2."}, "notes": ["The crystal is taken as perfectly ordered, and any mixing of its elements on one kind of site, as in a solid solution, would usually lower the conductivity, and greatly if their masses differ widely.", "The conductivity is a mean over directions, for the perfect lattice as it is at 0 K, whether or not that survives to this temperature.", "The force constants were fitted to the forces in 158 randomly displaced supercells, with Born charges found by perturbation theory with r²SCAN.", "The strongest bonds set the cubic forces' share, which says little of a loosely held atom.", "The carriers' medians are weighted by the heat that each mode carries, and that of the free path needn't be the product of the other two. These medians follow whichever modes still carry the heat, so more scattering can raise them.", "The carriers' speed along a direction is only its part that way, and the figures that name no direction are of the mean.", "Branches are counted from the lowest at each wavevector.", "The phonons' mesh has 1,050 wavevectors, and a listed mode's share of the heat is that of all its equivalent wavevectors together. The modes nearest Γ also stand for the longer waves that the mesh misses, so their shares, and those of the lowest frequencies, depend on the mesh.", "Tunnelling between branches is in the conductivity, and is left out of the shares of the heat and of the medians.", "An element's sites are numbered in the order in which the structure lists them.", "Wavevectors q are in the reciprocal axes of the conventional cell.", "The remaining notes are on the crystal's structure and ground state.", "The gap in r²SCAN+rVV10 is typically 20 to 30% too narrow, by our tests."], "caution": "The crystal's structure or ground state is in some doubt; see the notes after the results.", "structure": {"cell": {"a": 13.697, "b": 4.08, "c": 10.652, "beta": 131.17}, "sites": [["La", "4i", 0.2555, 0, 0.3609], ["La", "4i", 0.4365, 0, 0.1384], ["N", "4i", 0.349, 0, 0.6434], ["S", "2a", 0, 0, 0], ["S", "4i", 0.1597, 0, 0.7729]], "relaxed_in": "r²SCAN+rVV10", "starting_structure": "a calculated one from the Open Quantum Materials Database"}, "values": {"conductivity_W_per_m_K": 6.3, "conductivity_by_axis_W_per_m_K": {"a": 4.7, "b": 8.7, "c": 6.0}, "principal_conductivities_W_per_m_K": [4.2, 6.1, 8.7], "isotopically_pure_conductivity_W_per_m_K": 6.3, "conductivity_in_100_nm_grains_W_per_m_K": 4.0, "conductivity_by_axis_within_one_100_nm_grain_W_per_m_K": {"a": 2.6, "b": 6.0, "c": 3.4}, "frequency_below_which_heat_is_carried_in_100_nm_grains_cm-1": {"50%": 66, "90%": 149}, "percent_of_heat_by_the_lowest_three_branches_in_100_nm_grains": 64, "lattice_thermal_diffusivity_mm2_per_s": 4.3, "isochoric_heat_capacity_MJ_per_m3_K": 1.49, "heat_carriers": {"median_free_path_nm": 47, "median_speed_km_per_s": 2.3, "median_lifetime_ps": 19, "percent_of_heat_capacity_that_carries_half_the_heat": 1.9}, "heat_carriers_along_the_best_direction": {"median_speed_km_per_s": 1.8, "median_lifetime_ps": 16, "percent_of_heat_capacity_that_carries_half_the_heat": 1.8}, "heat_carriers_along_the_worst_direction": {"median_speed_km_per_s": 1.6, "median_lifetime_ps": 21, "percent_of_heat_capacity_that_carries_half_the_heat": 0.84}, "frequency_below_which_heat_is_carried_cm-1": {"50%": 54, "90%": 111}, "percent_of_heat_by_frequency_cm-1": {"0 to 25": 15, "25 to 50": 29, "50 to 75": 27, "75 to 100": 15, "100 to 125": 5, "125 to 150": 2, "150 to 175": 0, "175 to 200": 0, "200 to 225": 1, "225 to 250": 0, "over 250": 5}, "percent_of_heat_by_branch": {"1": 28, "2": 23, "3": 24, "4": 6, "5": 5, "6": 2, "7 to 27": 12}, "modes_that_carry_the_most_heat": [{"branch": 3, "at": "q = (1/5, 0, −1/5)", "equivalent_wavevectors": 2, "frequency_cm-1": 32, "speed_km_per_s": 5.0, "lifetime_ps": 63, "percent_of_heat": 1.6}, {"branch": 3, "at": "q = (1/5, 0, −2/35)", "equivalent_wavevectors": 2, "frequency_cm-1": 21, "speed_km_per_s": 4.7, "lifetime_ps": 78, "percent_of_heat": 1.6}, {"branch": 2, "at": "q = (1/5, 1/15, −1/5)", "equivalent_wavevectors": 4, "frequency_cm-1": 22, "speed_km_per_s": 2.5, "lifetime_ps": 140, "percent_of_heat": 1.6}, {"branch": 1, "at": "q = (0, 1/15, 0)", "equivalent_wavevectors": 2, "frequency_cm-1": 13, "speed_km_per_s": 2.3, "lifetime_ps": 270, "percent_of_heat": 1.6}, {"branch": 3, "at": "q = (0, 1/15, 1/7)", "equivalent_wavevectors": 4, "frequency_cm-1": 39, "speed_km_per_s": 4.8, "lifetime_ps": 31, "percent_of_heat": 1.3}, {"branch": 3, "at": "q = (0, 1/15, 0)", "equivalent_wavevectors": 2, "frequency_cm-1": 28, "speed_km_per_s": 5.1, "lifetime_ps": 47, "percent_of_heat": 1.3}, {"branch": 1, "at": "q = (1/5, 0, −2/35)", "equivalent_wavevectors": 2, "frequency_cm-1": 11, "speed_km_per_s": 3.0, "lifetime_ps": 140, "percent_of_heat": 1.2}, {"branch": 1, "at": "q = (1/5, 1/15, −2/35)", "equivalent_wavevectors": 4, "frequency_cm-1": 16, "speed_km_per_s": 2.2, "lifetime_ps": 130, "percent_of_heat": 1.1}], "heat_capacity_weighted_anharmonic_linewidth_percent_of_frequency": 1.4, "cubic_forces_at_classical_thermal_displacements_percent_of_harmonic": 15, "four_phonon_percent_of_heat_carrying_phonons_scattering": 7, "tunnelling_percent_of_conductivity": 2}, "ground_state": {"method": "r²SCAN+rVV10", "program": "dft", "energy_above_hull_meV_per_atom": 15, "magnetic_order": "none"}, "notes_on_the_results": {"notes": ["The direction of the lowest principal value lies 11° from the normal to b and c.", "The conductivity would be 9% higher without four-phonon scattering, and 1% lower in the relaxation-time approximation.", "Our own correction for the longest sound waves, which phono3py's mesh samples poorly, gives 9% of the conductivity.", "The grains' walls are taken to scatter every phonon. The conductivity in grains includes 0.13 W/(m K) of tunnelling, which was calculated again with the walls' scattering added to the modes' widths. The values by axis within one grain include tunnelling.", "By the fitted force constants, the lowest optical mode at Γ is 81 cm⁻¹, with 87% of its kinetic energy on La (57% on La1 and 30% on La2) and 11% on S (11% on S2); and the lowest mode of the waves that double the cell, at q = (1, 0, 1/2), is 35 cm⁻¹, with 87% of its kinetic energy on La (55% on La1 and 32% on La2). Under 40 cm⁻¹ the fit can be off by tens of cm⁻¹, and can hide a weak instability. A mode can be low because its atoms are heavy, so these shares needn't show which atom is held most loosely.", "A separate calculation of its harmonic spectrum, by frozen waves, found no imaginary mode at its own wavevectors.", "The remaining notes are on the crystal's structure and ground state.", "The crystal lies 15 meV per atom above another structure of this formula, one from the Materials Project in space group Pnnm."]}, "run_times": {"this_property": ["Drawing of randomly displaced supercells: 2 s on 4 vCPUs (AMD EPYC).", "r²SCAN+rVV10 single point, 138 runs: from 8 s (27 atoms, 12 k-points) to 33 s (45 atoms, 12 k-points) on 16 vCPUs, summing to 29 min.", "r²SCAN+rVV10 single point, 24 runs (27 atoms): from 13 s (2×2×2 k-mesh) to 23 s (8 k-points) on 4 vCPUs (AMD EPYC), summing to 7.0 min.", "r²SCAN DFPT permittivity and Born charges with their ground state (9 atoms, 81 k-points, further k-points of its own for the field's response): 30 s on 16 vCPUs (Intel Xeon).", "phono3py and FourPhonon, phonon Boltzmann transport with three-phonon scattering and randomly sampled four-phonon processes, after a fit of force constants to given forces (9 atoms, 1,050 three-phonon q-points): 5.4 min on 16 vCPUs (AMD EPYC).", "Together these used 9.9 vCPU-hours."]}}